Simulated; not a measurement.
{"formula": "Nd3Au3Bi4", "space_group": "I-43d", "property": "band gap", "method": {"name": "HSE06, without phonons or spin–orbit coupling", "program": "our DFT code", "known_error": "We have no test on a narrow gap among heavy atoms with 4f electrons in the core, and in our tests on 56 compounds of Tl, Pb or Bi, HSE06 without spin–orbit coupling missed the measured gap by 0.5 eV on average, and was usually too wide."}, "notes": ["Spin–orbit coupling, which is left out, may narrow or close this gap.", "In our tests on 266 insulators with bismuth, it took 0.45 eV off the gap in the median, and up to 1.7.", "HSE06's band edges were sought on its k-mesh, at points where the ground state's bands lie at or near their edges, and where its own levels pointed to a narrower gap. So a place that symmetry doesn't fix is usually taken from those bands, and is only rough.", "Real 4f levels can lie within the gap, and absorb light below it.", "The gap with spin–orbit coupling isn't calculated, since our PAW files with 4f electrons in the core are only scalar-relativistic.", "Coordinates of k are in the reciprocal axes of the conventional cell.", "The remaining notes are on the crystal's structure and ground state.", "Nd is calculated as trivalent, with its 4f electrons held in the core, so their moment and levels are left out. Its PAW file is pslibrary's, regenerated with an added f projector that was set by agreement with VASP."], "caution": "The crystal's structure or ground state is in some doubt; see the notes after the results.", "values": {"band_gap_eV": 0.76, "gap_type": "indirect", "valence_top_at": "near k = (0.4, 0, 0)", "conduction_bottom_at": "near k = (0.58, 0, 0)", "least_direct_gap_eV": 0.81, "least_direct_gap_at": "near k = (0.58, 0, 0)", "band_gap_with_spin_orbit_eV": null}, "structure": {"cell": {"a": 10.212}, "sites": [["Nd", "12a", 0.375, 0, 0.25], ["Au", "12b", 0.875, 0, 0.25], ["Bi", "16c", 0.0887, 0.0887, 0.0887]], "relaxed_in": "r²SCAN+rVV10", "starting_structure": "a calculated one from the Materials Project"}, "ground_state": {"method": "r²SCAN+rVV10", "program": "our DFT code", "energy_above_hull_meV_per_atom": 0, "band_gap_eV": 0.59, "magnetic_order_without_4f_moments": "none"}, "notes_on_the_results": {"notes": ["At their nearest, the two edges' k-points lie 0.11 Å⁻¹ apart.", "The remaining notes are on the crystal's structure and ground state.", "A further run in VASP shows that spin–orbit coupling may open, close or invert a gap in the ground state."]}, "run_times": {"this_property": ["Our DFT code, HSE06 single point with band energies (20 atoms, 3×3×3 k-mesh, bands at 5 k-points): 6.6 min on 16 vCPUs (AMD EPYC)."]}}